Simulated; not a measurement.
{"formula": "Ag3OsBr9", "space_group": "Cc", "property": "Mössbauer parameters", "of": {"nucleus": "189Os"}, "method": {"name": "r²SCAN+rVV10", "program": "dft", "known_error": "In our tests its isomer shifts missed 5 measured ones by 0.18 mm/s on average, of a range of 5.3."}, "notes": ["The parameters are for atoms at rest. They are calculated with harder PAW data than usual. Velocities are for the γ ray of 36.2 keV.", "The hyperfine field rests on the calculated magnetic order, leaves out its orbital and dipolar parts, which can be as large, and isn't given as a value. It has hardly been tested at this nucleus, and may be several times off.", "The isomer shift is against a source of ¹⁸⁹Ir, from the density at the nucleus by a straight line that is fitted to the measured shifts of 5 sites. So few sites, none of them in an alloy, make the known error itself unsure, and three of them are complex ions, which we calculated in salts of our own choice. We haven't compared this nucleus's calculated couplings with measured ones.", "Spin–orbit coupling is left out, which can move the gradients at and beside Os. In our tests it moved some heavy elements' by next to nothing, and Bi's in Bi₂Se₃ by over half.", "A range runs over a site's atoms, which the magnetic state makes differ.", "The remaining notes are on the crystal's structure and ground state.", "Without a U, r²SCAN+rVV10 can turn an insulating oxide or halide with moments into a metal.", "The magnetic orders were compared without spin–orbit coupling, which is strong on Os, and can change which is lowest.", "r²SCAN+rVV10 can give a metal moments that are too large, or that the real one lacks, and can choose the wrong order."], "caution": "Some of these results are doubtful; see the notes after them.", "structure": {"cell": {"a": 13.417, "b": 9.928, "c": 11.348, "beta": 101.93}, "sites": [["Ag", "4a", 0, -0.0158, 0], ["Ag", "4a", 0.0657, 0.3485, 0.1727], ["Ag", "4a", 0.1959, 0.3521, 0.8539], ["Os", "4a", 0.262, 0.2608, 0.5103], ["Br", "4a", 0.0152, 0.4213, 0.7515], ["Br", "4a", 0.1193, 0.1554, 0.3667], ["Br", "4a", 0.1547, 0.4579, 0.5206], ["Br", "4a", 0.1309, 0.1741, 1.0314], ["Br", "4a", 0.1989, 0.1557, 0.6825], ["Br", "4a", 0.3185, 0.364, 0.336], ["Br", "4a", 0.3676, 0.0673, 0.4969], ["Br", "4a", 0.3743, 0.2898, -0.0267], ["Br", "4a", 0.3989, 0.3731, 0.6532]], "relaxed_in": "r²SCAN+rVV10", "starting_structure": "a calculated one from the Alexandria database"}, "values": {"sites": {"Os": {"isomer_shift_mm_per_s": {"from": 0.73, "to": 0.74}, "quadrupole_coupling_mm_per_s": null, "contact_hyperfine_field_T": null}}}, "ground_state": {"method": "r²SCAN+rVV10", "program": "dft", "energy_above_hull_meV_per_atom": 44, "magnetic_order": "antiferromagnetic"}, "notes_on_the_results": {"notes": ["At Os the quadrupole coupling comes out as 2.54 mm/s in size. That isn't given as a value, since a coarser mesh of k-points changes it by 0.75 mm/s.", "At Os the calculation gives a contact hyperfine field of size 38.4 T.", "The remaining notes are on the crystal's structure and ground state.", "The crystal's relaxation moved far from the starting structure."]}, "run_times": {"this_property": ["r²SCAN+rVV10 single point with electric field gradients, 2 runs (52 atoms, spin-polarised, 800 eV cutoff): 40 min (72 k-points) and 65 min (40 k-points) on 32 vCPUs (Intel Xeon)."]}}